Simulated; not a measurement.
{"formula": "CaSbO2I", "space_group": "Cmcm", "property": "Mössbauer parameters", "of": {"nucleus": "121Sb"}, "method": {"name": "r²SCAN", "program": "dft", "known_error": "In our tests its isomer shifts missed 16 measured ones by 0.5 mm/s on average, and its quadrupole couplings missed 83 measured ones of various elements, three of them Sb's, by 10% in the median."}, "notes": ["The parameters are for atoms at rest. Velocities are for the γ ray of 37.13 keV. The coupling is eQVzz, for the ground level's tabulated quadrupole moment Q of −543 mb (Stone, IAEA, INDC(NDS)-0833, 2021).", "The isomer shift is against InSb, from the density at the nucleus by a straight line that is fitted to the measured shifts of 16 sites. In our tests that line put InSb itself at +0.47 mm/s, and not at zero. How well it ranks similar crystals hasn't been tested.", "Spin–orbit coupling is left out, which can move the gradients at and beside Sb and I. In our tests it moved some heavy elements' by next to nothing, and Bi's in Bi₂Se₃ by over half.", "The remaining notes are on the crystal's structure and ground state.", "The gap in r²SCAN is typically 20 to 30% too narrow, by our tests."], "structure": {"cell": {"a": 5.665, "b": 13.254, "c": 5.489}, "sites": [["Ca", "4c", 0, 0.0901, 0.25], ["Sb", "4c", 0, 0.4282, 0.25], ["O", "8e", 0.271, 0, 0], ["I", "4c", 0, 0.759, 0.25]], "relaxed_in": "r²SCAN", "starting_structure": "a calculated one, made by putting other elements into a structure from the Materials Project or the Crystallography Open Database and relaxing it with the learned potential PET-OMat"}, "values": {"sites": {"Sb": {"isomer_shift_mm_per_s": -4.69, "quadrupole_coupling_mm_per_s": 10.67, "Vzz_1e21_V_per_m2": -24.3, "asymmetry": 0.18, "Vzz_axis": "along b"}}}, "ground_state": {"method": "r²SCAN", "program": "dft", "energy_above_hull_meV_per_atom": 0, "magnetic_order": "none"}, "notes_on_the_results": {"notes": ["By Löwdin's projections, Sb's valence shell holds 1.72 s and 1.94 p electrons, of which the p orbital along the axis of Vzz holds 0.84 electrons, and the two across it 0.55 each on average. These counts move charge from anions to cations, so they compare only between sites with like neighbours, and to about 0.03 electron. In our tests such counts followed large changes of a gradient, but not always those of about 10%. In a few test crystals an s electron was worth about −19 mm/s of shift, and a p electron +1."]}, "run_times": {"this_property": ["r²SCAN single point with electric field gradients (10 atoms, 200 k-points): 26 s on 4 vCPUs (Intel Xeon).", "r²SCAN single point (10 atoms, 200 k-points): 12 s on 4 vCPUs (AMD EPYC).", "Together these used 2.5 vCPU-minutes."]}}